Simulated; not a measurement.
{"formula": "VFeNiRu", "space_group": "Pmmm", "property": "magnetic ground state among collinear orders", "method": {"name": "r²SCAN", "program": "dft", "known_error": "On metals of V to Ni other than oxides and halides in our tests, it told rightly whether a magnet has a net moment or is an antiferromagnet in 82 of 96, made strong magnets' net moments 14% too large on average, and gave moments to 13 of 22 that have no magnetic order. Its competing phases and elements may have used any of our builds. Put on one zero, their energies agreed within 0.13 meV per atom in nine of ten, but about one magnetic run in fifty ended in another state."}, "notes": ["The moments are spins alone, and a site's is that within a sphere whose radius is about 0.4 of its atom's shortest bond.", "Moments that are too large can reverse the polarisation's sign, as they do in iron.", "r²SCAN puts the magnetic metals Cr, Fe and Co too low in energy beside many of their compounds, so one that has been made can seem unstable, most of all where that element is among its competing phases.", "In our tests r²SCAN made most magnetic metals' net moments too large, a few by over half. A weak moment can be several times too large, and even a large one may not be real."], "caution": "Some of these results are doubtful; see the notes after them.", "values": {"magnetic_order": "ferrimagnetic", "kind_of_order_is_decided_in_this_method": true, "net_moment_μB_per_formula_unit": 2.46, "magnetisation_T": 0.58, "site_moments_μB": {"V": -1.11, "Fe": 2.85, "Ni": 0.35, "Ru": 0.64}, "spin_polarisation_at_fermi_level_percent": -51, "list_of_orders": [{"order": "the ground state's order (spins opposed in all of the Fe–V pairs at 2.64 Å, none of the V–V pairs at 3.54 Å, none of the Fe–Fe pairs at 3.54 Å, none at 3.62 Å and none at 3.83 Å)", "energy_meV_per_magnetic_atom": 0}, {"order": "spins opposed in none of the Fe–Fe pairs at 3.54 Å, none at 3.62 Å and all at 3.83 Å (no moment on V)", "energy_meV_per_magnetic_atom": 94}, {"order": "spins opposed in none of the Fe–Fe pairs at 3.54 Å, all at 3.62 Å and all at 3.83 Å (no moment on V)", "energy_meV_per_magnetic_atom": 100}]}, "structure": {"cell": {"a": 3.534, "b": 3.629, "c": 3.83}, "sites": [["V", "1a", 0, 0, 0], ["Fe", "1g", 0, 0.5, 0.5], ["Ni", "1d", 0.5, 0, 0.5], ["Ru", "1f", 0.5, 0.5, 0]], "relaxed_in": "r²SCAN", "starting_structure": "a calculated one from the Alexandria database"}, "ground_state": {"method": "r²SCAN", "program": "dft", "energy_above_hull_meV_per_atom": 54}, "notes_on_the_results": {"notes": ["By their coarse meshes of k-points, the list's energies can be several meV off.", "The polarisation is averaged over about 0.1 eV, and is negative since it favours the minority spin.", "Spins are opposed in all of the Fe–V pairs at 2.64 Å and in none of the Fe–Fe pairs at 3.53 Å.", "This is the lowest state found from 12 collinear starts. The list's distances and energies, per V or Fe atom, are from rougher runs with fewer k-points, on the structure relaxed from parallel spins. Some spins of a parallel start turned over by themselves, so there is no relaxed parallel state to compare with. The list leaves out further states, from +105 up."]}}